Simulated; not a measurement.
{"formula": "In3AsSe3", "space_group": "Cm", "property": "infrared spectrum", "method": {"name": "r²SCAN+rVV10, from the harmonic vibrations at Γ and the Born charges, with the response to a field in r²SCAN", "program": "dft", "known_error": "In our tests of r²SCAN on 200 measured infrared and Raman lines of 41 crystals, half of the frequencies were within 1.6% and nine in ten within 7%, soft ones worst, but no intensity was compared with a measurement."}, "notes": ["By symmetry, the optical modes are 12A′ + 6A″, seen in both Raman and infrared spectra.", "Only a few kinds of bond are examined in naming a mode's motion, so it may also stretch others.", "The lines are at their harmonic, transverse frequencies. Stability away from Γ wasn't calculated. Intensities are areas, averaged over directions and for a mole of the formula as it's written. A relative one has the largest as 100. Brackets give the direction of the field that is absorbed. Only the main shares of the kinetic energy are given."], "caution": "Some of these results are doubtful; see the notes after them.", "structure": {"cell": {"a": 13.842, "b": 4.151, "c": 7.222, "beta": 100.05}, "sites": [["In", "2a", 0, 0, 0], ["In", "2a", 0.2285, 0, 0.7639], ["In", "2a", 0.488, 0, 0.4961], ["As", "2a", 0.4215, 0, 0.8107], ["Se", "2a", 0.1847, 0, 0.0887], ["Se", "2a", 0.6791, 0, 0.5337], ["Se", "2a", 0.9121, 0, 0.2988]], "relaxed_in": "r²SCAN+rVV10", "starting_structure": "a calculated one from the Materials Project"}, "values": {"infrared_active_lines": 18, "strongest_line_cm-1": 200, "its_intensity_km_per_mol": 209, "total_intensity_km_per_mol": 1269, "highest_polar_longitudinal_frequency_cm-1": 253, "lines": [{"frequency_cm-1": 24, "symmetry": "A″ (∥ b)", "relative_intensity": 7, "raman_active": true, "kinetic_energy": "Se 69%, In 22%"}, {"frequency_cm-1": 43, "symmetry": "A′ (⊥ b)", "relative_intensity": 2, "raman_active": true, "kinetic_energy": "In 52%, Se 42%"}, {"frequency_cm-1": 45, "symmetry": "A″ (∥ b)", "relative_intensity": 2, "raman_active": true, "kinetic_energy": "In 55%, Se 37%"}, {"frequency_cm-1": 54, "symmetry": "A″ (∥ b)", "relative_intensity": 0, "raman_active": true, "kinetic_energy": "In 68%, Se 26%"}, {"frequency_cm-1": 66, "symmetry": "A′ (⊥ b)", "relative_intensity": 0, "raman_active": true, "kinetic_energy": "In 62%, Se 33%"}, {"frequency_cm-1": 86, "symmetry": "A′ (⊥ b)", "relative_intensity": 10, "raman_active": true, "kinetic_energy": "In 50%, Se 41%"}, {"frequency_cm-1": 125, "symmetry": "A′ (⊥ b)", "relative_intensity": 12, "raman_active": true, "kinetic_energy": "In 50%, Se 49%"}, {"frequency_cm-1": 161, "symmetry": "A″ (∥ b)", "relative_intensity": 86, "raman_active": true, "kinetic_energy": "Se 67%, In 33%", "motion": "stretches In–Se"}, {"frequency_cm-1": 165, "symmetry": "A′ (⊥ b)", "relative_intensity": 0, "raman_active": true, "kinetic_energy": "Se 52%, In 39%"}, {"frequency_cm-1": 170, "symmetry": "A′ (⊥ b)", "relative_intensity": 15, "raman_active": true, "kinetic_energy": "Se 73%, In 22%", "motion": "stretches In–Se"}, {"frequency_cm-1": 182, "symmetry": "A′ (⊥ b)", "relative_intensity": 58, "raman_active": true, "kinetic_energy": "Se 75%, In 23%", "motion": "stretches In–Se"}, {"frequency_cm-1": 186, "symmetry": "A″ (∥ b)", "relative_intensity": 69, "raman_active": true, "kinetic_energy": "Se 64%, In 36%", "motion": "stretches In–Se"}, {"frequency_cm-1": 200, "symmetry": "A′ (⊥ b)", "relative_intensity": 100, "raman_active": true, "kinetic_energy": "In 44%, Se 40%, As 16%", "motion": "stretches In–Se"}, {"frequency_cm-1": 214, "symmetry": "A″ (∥ b)", "relative_intensity": 55, "raman_active": true, "kinetic_energy": "As 66%, In 33%", "motion": "stretches In–As"}, {"frequency_cm-1": 217, "symmetry": "A′ (⊥ b)", "relative_intensity": 27, "raman_active": true, "kinetic_energy": "As 35%, In 33%, Se 32%", "motion": "stretches In–Se and In–As"}, {"frequency_cm-1": 226, "symmetry": "A′ (⊥ b)", "relative_intensity": 59, "raman_active": true, "kinetic_energy": "As 66%, In 30%", "motion": "stretches In–As"}, {"frequency_cm-1": 231, "symmetry": "A′ (⊥ b)", "relative_intensity": 69, "raman_active": true, "kinetic_energy": "Se 52%, In 44%", "motion": "stretches In–Se"}, {"frequency_cm-1": 241, "symmetry": "A′ (⊥ b)", "relative_intensity": 34, "raman_active": true, "kinetic_energy": "In 45%, Se 36%, As 19%", "motion": "stretches In–Se"}]}, "ground_state": {"method": "r²SCAN+rVV10", "program": "dft", "energy_above_hull_meV_per_atom": 18, "magnetic_order": "none"}, "notes_on_the_results": {"notes": ["The second strongest line, at 161 cm⁻¹, is 86% as strong as the strongest, so a small error could make them change places.", "The Born charges, as means over directions and each element's atoms, are 2.70 for In, −2.07 for As and −2.01 for Se. A line's dipole needn't follow from the mean Born charges, since their principal values run from 2.13 to 3.23 for In and from −2.98 to −0.89 for Se.", "The remaining notes are on the crystal's structure and ground state.", "In r²SCAN+rVV10, a gap as narrow as this crystal's is often half the real one, or less."]}, "run_times": {"this_property": ["r²SCAN+rVV10 finite-difference Γ-point phonons with their ground state, 2 runs (7 atoms): 2.6 min (200 k-points) and 7.8 min (768 k-points) on 16 vCPUs (AMD EPYC).", "r²SCAN DFPT permittivity and Born charges with their ground state (7 atoms, 200 k-points, further k-points of its own for the field's response): 80 s on 16 vCPUs (AMD EPYC).", "Together these used 3.1 vCPU-hours."]}}